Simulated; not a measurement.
{"formula": "Rb4SrPu3O12", "space_group": "Im-3m", "property": "relaxed structure and formation energy", "method": {"name": "r²SCAN+U (U = 1 eV on Pu)", "program": "dft", "known_error": "On 18 oxides and halides of Np and Pu in our tests, each left out of the fit of its elements' energies, it missed measured formation enthalpies by 0.04 eV per atom on average, but, partly against estimated enthalpies, it put some halides 0.05 to 0.27 too low."}, "notes": ["A learned potential took the relaxation's first steps, and DFT finished it. No distortion of lower symmetry was looked for, except any that an order of spins or orbitals brings, so the crystal may be unstable against one.", "The values with spin–orbit coupling rest on a further run, with no atom moved and the spins started along c. All the others leave it out.", "The hull is built from a list of measured and predicted phases of these elements, in the same method. Most of those were relaxed by a learned potential and then loosely by DFT, which in a few left the potential's cell as it was.", "The energies of the metals with a U, and of O₂, F₂ and Cl₂, each have a shift that is fitted to measured formation enthalpies.", "The density takes Pu's mass number as 244.", "A label such as O1 counts that element's sites, in the structure's order.", "The formation energy is relative to bcc Rb, fcc Sr (ferromagnetic in r²SCAN, unlike the real metal; the moments lower that metal by about 8 meV per Sr atom), Pu's fitted energy and O₂'s fitted energy.", "Our list of phases has no other structure of this formula, so none was compared.", "The moments on plutonium are the spins alone, without the orbital moment, which opposes the spin and is usually as large or larger. The real moments on plutonium, and their order, may be quite different, or they may vanish.", "Plutonium has no stable isotope, so this crystal is radioactive.", "The formation energy isn't corrected for spin–orbit coupling.", "In our tests on NpO₂ and PuO₂, the gap in r²SCAN+U was 0.9 to 1.4 eV too narrow (against the measured gaps in McCleskey et al., J. Appl. Phys. 113, 013515, 2013).", "r²SCAN+U can choose the wrong magnetic order, or give one to a crystal that really has none."], "caution": "Some of these results are doubtful; see the notes after them.", "values": {"formation_energy_eV_per_atom": -2.607, "energy_above_hull_meV_per_atom": 0, "band_gap_eV": 1.05, "density_g_per_cm3": 6.8, "volume_Å3_per_atom": 16.53, "magnetic_order": "ferromagnetic", "kind_of_order_is_decided_in_this_method": true, "net_moment_μB_per_formula_unit": 6.0, "band_gap_with_spin_orbit_eV": 0.99, "dimensions_of_bonding": 3, "is_polar": false, "nearest_neighbours_Å": {"Pu–O": 1.9, "Sr–O": 2.45, "Rb–O": 3.08}, "neighbours": {"Rb": "12 O (6 at 3.08 and 6 at 3.09 Å) [RbO₁₂ cuboctahedron]", "Sr": "6 O at 2.45 Å [SrO₆ octahedron]", "Pu": "6 O (2 at 1.90 and 4 at 2.18 Å, the nearest two 180° apart) [PuO₆ octahedron, uneven bonds]", "O1": "2 Pu at 2.18 Å (180° apart) and 4 Rb at 3.08 Å", "O2": "1 Pu at 1.90 Å, 1 Sr at 2.45 Å and 4 Rb at 3.09 Å"}, "shortest_distances_of_other_pairs_Å": {"Rb–Sr": 3.77, "Rb–Pu": 3.77}, "lowest_mixture_of_other_formulas": [{"formula": "Rb2PuO4", "space_group": "I4/mmm", "share_of_atoms": 0.7, "formation_energy_eV_per_atom": -2.441, "structure_is_from": "the Materials Project"}, {"formula": "SrPuO4", "space_group": "Pbcm", "share_of_atoms": 0.3, "formation_energy_eV_per_atom": -2.991, "structure_is_by_analogy": true}], "energy_above_that_mixture_meV_per_atom": -1}, "structure": {"cell": {"a": 8.712}, "sites": [["Rb", "8c", 0.25, 0.25, 0.25], ["Sr", "2a", 0, 0, 0], ["Pu", "6b", 0, 0.5, 0.5], ["O", "12d", 0.25, 0, 0.5], ["O", "12e", 0.2817, 0, 0]], "relaxed_in": "r²SCAN+U (U = 1 eV on Pu)", "before_relaxation": {"source": "a calculated one from the Alexandria database", "space_group": "Im-3m", "cell": {"a": 8.773}, "sites": [["Rb", "8c", 0.25, 0.25, 0.25], ["Sr", "2a", 0, 0, 0], ["Pu", "6b", 0, 0.5, 0.5], ["O", "12d", 0.25, 0, 0.5], ["O", "12e", 0.2811, 0, 0]]}}, "notes_on_the_results": {"notes": ["Through its 6 O, Sr shares corners with 6 Pu. Through its 6 O, Pu shares corners with 2 Sr and 4 Pu (Pu–O–Pu 180°). That count leaves out Rb.", "The relaxed crystal is itself among the listed phases, one from Alexandria.", "An order of the f orbitals shifts atoms by up to 0.09 Å, which is averaged out in the structure that is given. Before that averaging, Pu has 6 O (2 at 1.90, 2 at 2.09 and 2 at 2.27 Å).", "Occupations of the f shells' natural orbitals, out of 1 for each spin, with U = 1 eV on Pu: Pu, majority 0.99, 0.97, 0.58, 0.40, 0.26, 0.23, 0.20 and minority 0.40, 0.26, 0.19, 0.15, 0.14, 0.08, 0.00. These 5f orbitals are found without spin–orbit coupling, which would mix them, so the real states are combinations of them.", "The electrons with a U may settle in several states, and this is the lowest that a search found in this cell. The orbitals with a U have less symmetry than the starting structure, and the atoms were free to follow.", "Whether the band gap is direct is left open, since the calculated cell is nearly 4 copies of a smaller one, whose bands it folds together."]}, "run_times": {"relaxation_and_ground_state": ["The learned potential PET-OMat, first guess at the structure, which DFT may not use (20 atoms): 8 s on 4 vCPUs (Intel Xeon).", "r²SCAN+U single point, 10 runs (20 atoms): from 10 s to 89 s (both of those: 3×3×3 k-mesh, spin-polarised) on 4 vCPUs, summing to 6.6 min.", "r²SCAN+U single point, 7 runs (spin-polarised): from 10 s (20 atoms, 3×3×3 k-mesh) to 2.9 min (80 atoms, 8 k-points, light settings) on 16 vCPUs, summing to 5.8 min.", "r²SCAN+U search for the lowest filling of the orbitals, 3 runs (20 atoms, 2×2×2 k-mesh, spin-polarised, light settings): 29 s to 8.2 min each on 4 vCPUs (Intel Xeon), summing to 9.4 min.", "r²SCAN+U relaxation, 6 runs (spin-polarised): from 37 s (20 atoms, 5×5×5 k-mesh, 2 steps) to 32 min (40 atoms, 128 k-points, 8 steps) on 16 vCPUs, summing to 42 min.", "r²SCAN+U relaxation (80 atoms, 64 k-points, spin-polarised, 5 steps): 50 min on 32 vCPUs (Intel Xeon).", "r²SCAN+U single point with band energies, 3 runs (20 atoms, spin-polarised): from 11 s (3×3×3 k-mesh, bands at 15 k-points) to 99 s (256 k-points, bands at 58 k-points) on 16 vCPUs, summing to 3.2 min.", "r²SCAN+U+SOC single point with band energies (20 atoms, 3×3×3 k-mesh, bands at 15 k-points): 6.0 min on 16 vCPUs (Intel Xeon).", "Together these used 43 vCPU-hours."]}}